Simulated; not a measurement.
{"formula": "Ca5(PO4)3F", "space_group": "P6_3/m", "property": "the elastic constants, and the bulk, shear and Young's moduli", "method": {"name": "small strains, starting from the crystal as relaxed in BLYP", "program": "our DFT code", "run_in": "BLYP", "as_run": ["Our DFT code strained the relaxed crystal, in BLYP."], "by_quantity": ["bulk modulus: BLYP, Hill's mean"], "in_general": "The cell is strained slightly along each independent direction, its atoms are relaxed, and the elastic constants are read from the stresses, in the ground state's own method and magnetic order. The moduli are Hill's means for a dense polycrystal at 0 K. They say how a perfect crystal gives at first, and nothing of when it yields or breaks. Our DFT code, VASP or ABINIT gives the forces and stresses, and our own scripts fit the constants to them. Outside our DFT code they also relax the atoms, and they correct VASP's stress for its cutoff."}, "notes": ["Our DFT code strained the relaxed crystal, in BLYP."], "structure": {"cell": {"a": 9.616, "c": 6.932}, "sites": [["Ca", "4f", "1/3", "2/3", 0.0021], ["Ca", "6h", -0.0031, 0.2436, 0.25], ["P", "6h", 0.3983, 0.3705, 0.25], ["O", "6h", 0.1563, 0.6685, 0.25], ["O", "6h", 0.5361, 0.1226, 0.25], ["O", "12i", 0.0814, 0.3402, 0.5697], ["F", "2a", 0, 0, 0.25]], "relaxed_in": "BLYP", "starting_structure": "a measured one from the Crystallography Open Database"}, "values": {"bulk_modulus_in_GPa": 75, "shear_modulus_in_GPa": 35, "Young's_modulus_in_GPa": 91}, "notes_on_the_results": {"notes": ["Elastic constants in GPa (atoms relaxed under strains of about 1%, x along a and y in the plane of a and b): C₁₁ = 116, C₁₂ = 30.4, C₁₃ = 62.1, C₃₃ = 159, C₄₄ = 29.4.", "A polycrystal, by Hill's mean: bulk modulus 74.8 GPa, shear modulus 35.2 GPa, Young's modulus 91.4 GPa, Poisson's ratio 0.30."]}, "run_times": {"this_calculation": ["Our DFT code, BLYP relaxation in a fixed cell for the elastic constants, 5 runs (42 atoms, 45 k-points): from 7 s (2 steps) to 43 s (6 steps) on 16 vCPUs (AMD EPYC), summing to 2.1 min."]}}